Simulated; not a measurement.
{"formula": "K3NdV2O8", "space_group": "P2_1/m", "property": "band gap under pressure", "method": {"name": "r²SCAN, from cells of slightly less and more volume with the shape and atoms relaxed, at 0 K", "program": "our DFT code", "known_error": "In our tests of r²SCAN on nine mostly stiff crystals without moments, the gap's dE/d ln V was on average 1.0 eV from the measured one and its dE/dP 7 meV per GPa, though a soft crystal's error per GPa can be many times that; none of those tests used our PAW files with 4f in the core."}, "notes": ["With 4f held in the core, the band edges are those of the other electrons, and the real crystal may have a 4f level between them.", "The remaining notes are on the crystal's structure and ground state.", "Nd is calculated as trivalent, with its 4f electrons held in the core, so their moment and levels are left out. Its PAW file is pslibrary's, regenerated with an added f projector that was set by agreement with VASP.", "The gap in r²SCAN is usually too narrow, but the 4f levels that are left out, above all Pr's and Tb's, can really lie inside a wide gap, and make the real one narrower still."], "caution": "Some of these results are doubtful; see the notes after them.", "structure": {"cell": {"a": 7.532, "b": 5.927, "c": 9.912, "beta": 90.72}, "sites": [["K", "2e", 0.0052, 0.25, 0.1911], ["K", "2e", 0.3129, 0.25, 0.9198], ["K", "2e", 0.8643, 0.25, 0.5875], ["Nd", "2e", 0.507, 0.25, 0.2921], ["V", "2e", 0.3062, 0.25, 0.5763], ["V", "2e", 0.7416, 0.25, 0.9134], ["O", "2e", 0.2088, 0.25, 0.4196], ["O", "2e", 0.5266, 0.25, 0.5437], ["O", "2e", 0.6726, 0.25, 0.0779], ["O", "2e", 0.9636, 0.25, 0.9073], ["O", "4f", 0.2497, 0.0129, 0.6652], ["O", "4f", 0.3386, 0.5127, 0.1672]], "relaxed_in": "r²SCAN", "starting_structure": "a calculated one from the Materials Project"}, "values": {"gap_slope_with_pressure_meV_per_GPa": 1.9, "gap_slope_with_log_volume_eV": -0.09, "least_direct_gap_slope_with_log_volume_eV": 0.13, "hydrostatic_bulk_modulus_GPa": 47.7}, "ground_state": {"method": "r²SCAN", "program": "our DFT code", "energy_above_hull_meV_per_atom": 0, "band_gap_eV": 4.04, "magnetic_order_without_4f_moments": "none"}, "notes_on_the_results": {"notes": ["With 2% less and more volume (steps of 0.02 in ln V), and the shape and atoms relaxed, the pressure changes by +1.01 and −0.90 GPa, which is a bulk modulus of 47.7 GPa. Each 1% of volume changes a by 0.39%, b by 0.40% and c by 0.21%, and the angles too.", "The r²SCAN gap changes by +2 meV when squeezed and by −2 meV when stretched, so dE/d ln V is −0.09 eV and dE/dP is 1.9 meV per GPa.", "The least direct gap changes by −2 meV when squeezed and by +3 meV when stretched, so its dE/d ln V is 0.13 eV and its dE/dP is −2.7 meV per GPa.", "In this method a strain lowers the structure's energy, so it is mechanically unstable, and these results are for it with its symmetry kept.", "A slope of under 1 eV in the volume is within the method's error, so even its sign is unsure.", "The remaining notes are on the crystal's structure and ground state.", "Learned potentials relaxed some other structures of this formula and put them higher, and DFT didn't calculate them, so one may still be lower."]}, "run_times": {"this_property": ["Our DFT code, r²SCAN relaxation in a fixed cell, 9 runs (28 atoms, 90 k-points): from 25 s (3 steps) to 51 s (6 steps) on 16 vCPUs (AMD EPYC), summing to 5.3 min.", "Our DFT code, r²SCAN single point with band energies, 3 runs (28 atoms, 24 k-points): from 8 s (bands at 35 k-points) to 13 s (bands at 39 k-points) on 16 vCPUs (AMD EPYC), summing to 30 s.", "Together these used 94 vCPU-minutes."]}}